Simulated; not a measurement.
{"material": "amorphous SiO₂/largely crystalline HfO₂ with an oxide layer of 75% Sm and 25% P", "family": "dipole layers between amorphous silica and largely crystalline hafnia", "design": {"dopant": "Sm", "codopant": "P", "share": 25}, "added_cations_1e14_per_cm2": {"P": 1.81, "Sm": 5.44}, "method": "Learned potentials made this structure. NEP89 quenched the two films, and PET-MAD relaxed them, and then, with every mass set to 25 u, melted the middle of the stack at 5000 K, held it at 3200 K for 4.5 ps, cooled it to 1400 K in 9 ps and then to 100 K, and relaxed it. r²SCAN in our DFT code at 500 eV (PAW, Γ point, dipole correction) then relaxed it for up to 12 steps, towards 0.12 eV/Å. Atoms tagged 0 stayed where the potentials put them, and those tagged 2 moved as one body. The undoped stacks' and crystalline oxides' values were calculated beforehand in our DFT code, with the same PAW files. A threshold shift is the vacuum step of a blank, which is the same stack with a layer of HfO₂, less this stack's. The learned potential is poor for open 4f shells, so it melted Y in place of Sm, and only the DFT relaxation tells the two apart. There Sm is trivalent, with its 4f electrons held in the core, so their levels are left out of the gap. In trials with P alone, no chain of bonds joined the silica to the hafnia in 3 of 16 cells. The shift of such a cell is that of two separate faces with the oxide between them, and not of a bonded gate stack.", "check_against_measurements": "This method missed its check: for six elements, differences between mean shifts were 0.32 V off, where 0.25 was allowed and predicting no change gives 0.44. That supports a large change's direction, and not its size. The other quantities are unchecked. No measured shift was compared for P. No measured shift was compared for Sm.", "limits": "There is no silicon channel, gate metal or fixed charge, and the layer was put at the interface by hand. The potentials have no explicit long-range electrostatics. PET-MAD's energies favour large dipoles more than r²SCAN's do, so it probably exaggerates differences between layers. The slab's free faces can set its gap. The melt's height is fixed by an assumed volume for each oxide, which the added thickness mostly repeats.", "note": "This is one small glass. Its step scatters from glass to glass by 0.6 to 1.2 V, depending on the layer, so only the mean of many is a prediction. A state's shares are as our DFT code divides it among the atoms, and another division would give other shares.", "caution": "Some of these results are doubtful; see the notes after them.", "zero_of_the_shifts": "The blank only adds HfO₂ to HfO₂, which should shift nothing, yet its vacuum step lies 0.26 ± 0.05 V from that of the stack with no layer, for an unknown cause. So the zero of these shifts is unsure by about that much, and those from the blank were mostly more negative than the measured ones.", "threshold_shift_of_all_cells_V": {"mean": -0.531, "standard_error": 0.08, "cells": 126, "mean_from_the_stack_with_no_layer": -0.278}, "r2SCAN": {"vacuum_step_hafnia_less_silica_eV": -1.49, "slab_gap_eV": 4.374, "highest_filled_state_shares": {"Si": 0.0, "O": 0.95, "Hf": 0.05, "P": 0.0, "Sm": 0.0}, "lowest_empty_state_shares": {"Si": 0.0, "O": 0.39, "Hf": 0.61, "P": 0.0, "Sm": 0.0}, "threshold_shift_V": -0.351, "largest_force_left_eV_per_angstrom": 0.063, "dopants": {"P": {"effective_coordination_number": 3.95, "oxygen_bond_angstrom": 1.532, "share_of_its_oxygens_on_Si": 0.12, "share_of_its_oxygens_on_Hf": 0.5}, "Sm": {"effective_coordination_number": 5.67, "oxygen_bond_angstrom": 2.345, "share_of_its_oxygens_on_Si": 0.39, "share_of_its_oxygens_on_Hf": 0.61}}, "Si_O_Si_bridges": 43, "oxygens_on_one_Si": 10, "O_O_bonds": 0}, "structure_from_the_learned_potentials": {"cell_angstrom": [10.5, 10.5, 30.0], "elements": "Si O O O O Si Si O O O Si O Si O O Si Si O Si Si O O O O O O O Si O O Si O O O O O O O Si O Si Si O O Si O Si O O O O Si O O O O Si O O O Si O O Si O O Si O O Si Si Si O O O O Hf O O Hf Hf O O O O O Hf O O O O O Hf O O O Hf O O O O O O Hf O O Hf Hf Hf O O O O O Hf O O Hf Hf Hf O O Hf O O Hf O O O O Hf Hf O O Hf O Hf O Hf Hf O Hf Hf O O O O P Sm Sm O O Sm O O O O Sm O O P Sm O O Sm O", "tags": "1111101001001000110101010100110100111100100110101001001000011110010110111121112112111211121211222122111121221212211111122222212121221122221222221111111111111111111111", "positions_angstrom": [[6.027, 5.854, 12.456], [8.851, 0.113, 13.368], [6.712, 8.832, 12.37], [9.362, 1.205, 10.923], [7.226, 5.843, 13.513], [1.683, 9.349, 6.098], [9.117, 6.98, 9.738], [3.358, 4.165, 8.694], [4.925, 0.256, 5.856], [8.287, 8.255, 10.277], [9.61, 0.079, 6.283], [5.833, 0.377, 8.323], [3.695, 1.511, 11.628], [0.012, 7.313, 8.975], [5.95, 8.423, 5.527], [5.747, 9.278, 8.593], [8.655, 2.468, 10.144], [2.727, 2.176, 12.734], [7.364, 8.308, 6.371], [6.371, 2.866, 12.276], [2.105, 6.207, 7.942], [2.381, 8.168, 11.455], [8.967, 1.576, 6.105], [0.184, 1.907, 13.238], [4.511, 8.769, 7.647], [5.638, 8.822, 10.097], [7.072, 8.589, 7.954], [4.584, 9.181, 6.053], [9.71, 3.671, 10.19], [0.619, 6.111, 15.403], [1.116, 0.447, 8.404], [5.254, 1.625, 12.177], [8.209, 4.13, 6.795], [3.106, 8.949, 5.375], [0.613, 10.077, 12.182], [9.742, 1.119, 16.01], [7.214, 2.453, 13.612], [4.782, 10.287, 15.328], [8.014, 2.541, 7.027], [8.266, 6.064, 8.695], [9.95, 0.726, 12.354], [0.682, 6.831, 7.57], [0.907, 7.991, 6.492], [10.426, 4.493, 12.654], [6.818, 8.102, 10.988], [1.533, 2.036, 8.389], [1.665, 1.864, 13.938], [8.243, 2.182, 8.599], [1.381, 5.027, 10.238], [2.145, 10.183, 7.41], [6.48, 2.259, 6.619], [1.913, 9.692, 11.265], [10.131, 0.107, 7.84], [10.202, 5.732, 6.914], [5.576, 4.268, 12.282], [7.892, 6.78, 6.202], [8.597, 5.654, 7.146], [3.987, 2.076, 7.429], [8.492, 9.428, 5.963], [9.581, 6.161, 11.043], [1.775, 6.814, 14.494], [3.568, 6.218, 10.401], [7.294, 2.799, 10.96], [5.31, 1.259, 7.06], [0.48, 10.253, 5.404], [3.541, 2.049, 10.116], [3.064, 2.584, 8.627], [1.425, 10.234, 9.822], [6.557, 6.496, 11.05], [2.675, 5.5, 9.262], [3.197, 6.817, 11.894], [10.494, 4.797, 11.083], [0.299, 2.304, 19.692], [2.296, 0.225, 18.903], [1.98, 9.304, 22.811], [8.872, 0.404, 18.863], [5.537, 1.057, 16.756], [0.733, 9.04, 16.997], [8.979, 9.304, 22.809], [7.355, 9.529, 19.317], [3.858, 9.41, 19.347], [3.731, 8.978, 24.624], [3.705, 5.388, 20.945], [1.634, 2.69, 17.382], [0.238, 0.268, 21.073], [1.976, 1.332, 22.609], [8.208, 2.274, 15.428], [0.244, 5.328, 21.012], [7.153, 8.869, 17.378], [5.479, 4.053, 22.809], [9.117, 5.871, 18.405], [8.98, 4.056, 22.813], [5.342, 6.521, 20.439], [5.669, 8.421, 19.83], [3.729, 1.285, 24.564], [0.228, 6.537, 24.574], [3.731, 10.417, 23.093], [8.399, 8.207, 20.166], [7.23, 6.536, 24.569], [1.981, 4.056, 22.808], [3.252, 7.841, 20.341], [7.17, 0.19, 20.982], [3.772, 2.554, 20.27], [5.547, 1.693, 20.537], [0.232, 3.726, 24.623], [0.351, 7.474, 19.575], [5.479, 7.832, 24.199], [0.229, 10.419, 23.094], [3.741, 6.335, 17.274], [7.228, 3.726, 24.625], [6.713, 2.776, 16.864], [0.229, 8.98, 24.622], [8.977, 1.332, 22.613], [2.034, 6.158, 18.26], [0.224, 7.119, 17.611], [3.35, 4.451, 16.571], [7.278, 2.639, 20.187], [9.088, 1.531, 20.499], [9.089, 6.423, 20.389], [8.979, 7.832, 24.2], [8.981, 6.584, 22.615], [3.731, 6.536, 24.571], [5.479, 2.581, 24.199], [5.477, 1.331, 22.613], [0.229, 1.286, 24.566], [1.927, 6.365, 20.428], [7.228, 8.977, 24.624], [3.824, 0.114, 21.01], [5.477, 6.579, 22.616], [7.54, 8.634, 14.892], [8.98, 2.581, 24.199], [1.979, 7.833, 24.203], [9.115, 7.653, 16.33], [7.17, 5.654, 20.794], [0.23, 5.171, 23.1], [5.48, 9.303, 22.807], [3.73, 5.17, 23.098], [7.23, 1.285, 24.57], [2.056, 1.474, 20.494], [7.23, 5.168, 23.098], [1.978, 6.584, 22.618], [1.98, 2.581, 24.195], [7.231, 10.419, 23.096], [3.729, 3.727, 24.623], [7.144, 0.611, 15.71], [1.724, 0.501, 14.811], [5.282, 5.799, 18.5], [7.564, 7.932, 16.238], [6.495, 10.317, 13.754], [7.326, 4.829, 17.55], [2.171, 6.191, 13.033], [4.622, 6.723, 12.695], [2.866, 9.317, 15.689], [5.487, 0.432, 18.737], [6.805, 6.613, 16.34], [3.295, 10.449, 11.68], [3.835, 2.06, 16.407], [0.38, 0.832, 17.843], [8.674, 4.19, 15.817], [3.132, 7.02, 15.419], [2.684, 3.088, 16.387], [9.239, 5.44, 14.141], [2.009, 3.114, 14.962], [3.767, 8.399, 17.564], [10.006, 9.586, 15.024], [1.28, 8.361, 14.316]]}, "structure_after_r2SCAN": {"cell_angstrom": [10.5, 10.5, 30.0], "elements": "Si O O O O Si Si O O O Si O Si O O Si Si O Si Si O O O O O O O Si O O Si O O O O O O O Si O Si Si O O Si O Si O O O O Si O O O O Si O O O Si O O Si O O Si O O Si Si Si O O O O Hf O O Hf Hf O O O O O Hf O O O O O Hf O O O Hf O O O O O O Hf O O Hf Hf Hf O O O O O Hf O O Hf Hf Hf O O Hf O O Hf O O O O Hf Hf O O Hf O Hf O Hf Hf O Hf Hf O O O O P Sm Sm O O Sm O O O O Sm O O P Sm O O Sm O", "tags": "1111101001001000110101010100110100111100100110101001001000011110010110111121112112111211121211222122111121221212211111122222212121221122221222221111111111111111111111", "positions_angstrom": [[6.071, 5.909, 12.372], [8.884, 0.415, 13.194], [6.827, 8.818, 12.364], [9.486, 1.24, 10.717], [7.222, 5.87, 13.47], [1.683, 9.349, 6.098], [9.116, 6.992, 9.729], [3.358, 4.165, 8.694], [4.925, 0.256, 5.856], [8.332, 8.309, 10.229], [9.61, 0.079, 6.283], [5.833, 0.377, 8.323], [3.756, 1.575, 11.603], [0.012, 7.313, 8.975], [5.95, 8.423, 5.527], [5.747, 9.278, 8.593], [8.723, 2.54, 10.088], [2.943, 2.408, 12.705], [7.364, 8.308, 6.371], [6.395, 2.967, 12.191], [2.105, 6.207, 7.942], [2.458, 8.221, 11.38], [8.967, 1.576, 6.105], [0.399, 2.036, 12.878], [4.511, 8.769, 7.647], [5.661, 8.861, 10.112], [7.072, 8.589, 7.954], [4.584, 9.181, 6.053], [9.762, 3.752, 10.162], [1.02, 6.267, 15.464], [1.116, 0.447, 8.404], [5.343, 1.672, 12.038], [8.209, 4.13, 6.795], [3.106, 8.949, 5.375], [0.569, 10.051, 12.16], [9.843, 1.384, 15.71], [7.173, 2.606, 13.566], [4.89, 10.638, 15.145], [8.014, 2.541, 7.027], [8.266, 6.064, 8.695], [10.039, 0.85, 12.172], [0.682, 6.831, 7.57], [0.907, 7.991, 6.492], [10.488, 4.579, 12.672], [6.876, 8.141, 10.958], [1.533, 2.036, 8.389], [1.753, 2.118, 13.782], [8.243, 2.182, 8.599], [1.417, 5.081, 10.273], [2.145, 10.183, 7.41], [6.48, 2.259, 6.619], [1.928, 9.726, 11.274], [10.131, 0.107, 7.84], [10.202, 5.732, 6.914], [5.571, 4.344, 12.145], [7.892, 6.78, 6.202], [8.597, 5.654, 7.146], [3.987, 2.076, 7.429], [8.492, 9.428, 5.963], [9.592, 6.21, 11.055], [2.043, 6.941, 14.398], [3.626, 6.249, 10.325], [7.405, 2.87, 10.954], [5.31, 1.259, 7.06], [0.48, 10.253, 5.404], [3.56, 2.02, 10.08], [3.064, 2.584, 8.627], [1.455, 10.272, 9.833], [6.638, 6.529, 10.974], [2.675, 5.5, 9.262], [3.281, 6.869, 11.802], [10.524, 4.857, 11.101], [0.565, 2.73, 19.484], [2.61, 0.576, 18.616], [2.259, 9.737, 22.549], [9.11, 0.849, 18.606], [5.592, 1.432, 16.572], [0.863, 9.262, 16.776], [9.257, 9.737, 22.548], [7.662, 9.914, 19.073], [4.147, 9.751, 19.118], [4.009, 9.411, 24.362], [3.979, 5.758, 20.718], [1.765, 3.16, 17.222], [0.502, 0.662, 20.789], [2.254, 1.764, 22.348], [8.256, 2.504, 15.306], [0.523, 5.738, 20.775], [7.85, 8.948, 17.297], [5.758, 4.485, 22.548], [9.401, 6.255, 18.226], [9.259, 4.489, 22.551], [5.589, 6.928, 20.208], [5.984, 8.798, 19.543], [4.008, 1.718, 24.302], [0.507, 6.97, 24.312], [4.01, 10.85, 22.831], [8.737, 8.722, 20.052], [7.508, 6.969, 24.307], [2.259, 4.489, 22.546], [3.598, 8.201, 20.171], [7.452, 0.655, 20.718], [4.046, 2.921, 19.945], [5.814, 2.086, 20.253], [0.511, 4.159, 24.361], [0.663, 7.843, 19.326], [5.758, 8.264, 23.938], [0.507, 10.852, 22.832], [4.032, 6.588, 17.04], [7.507, 4.159, 24.363], [6.708, 3.098, 16.655], [0.507, 9.412, 24.361], [9.256, 1.765, 22.351], [2.352, 6.458, 18.07], [0.49, 7.31, 17.347], [3.524, 4.768, 16.249], [7.491, 3.107, 19.73], [9.394, 1.934, 20.244], [9.408, 6.916, 20.166], [9.257, 8.265, 23.938], [9.259, 7.016, 22.354], [4.009, 6.969, 24.31], [5.757, 3.013, 23.937], [5.756, 1.764, 22.351], [0.508, 1.719, 24.304], [2.213, 6.746, 20.179], [7.506, 9.41, 24.362], [4.091, 0.508, 20.754], [5.756, 7.012, 22.354], [7.713, 8.841, 14.812], [9.258, 3.014, 23.937], [2.257, 8.266, 23.941], [9.405, 7.605, 15.869], [7.464, 6.081, 20.483], [0.508, 5.604, 22.838], [5.759, 9.735, 22.546], [4.009, 5.602, 22.836], [7.509, 1.718, 24.308], [2.333, 1.849, 20.199], [7.509, 5.601, 22.836], [2.257, 7.016, 22.357], [2.258, 3.014, 23.934], [7.509, 10.852, 22.834], [4.008, 4.16, 24.361], [7.254, 0.821, 15.721], [1.768, 0.778, 14.694], [5.488, 6.069, 18.352], [7.885, 8.028, 16.078], [6.588, 10.515, 13.62], [7.522, 4.938, 17.762], [2.3, 6.218, 12.958], [4.707, 6.829, 12.585], [3.025, 9.56, 15.516], [5.726, 0.767, 18.51], [7.033, 6.795, 16.268], [3.241, 10.551, 11.787], [3.841, 2.35, 16.126], [0.609, 1.146, 17.512], [8.86, 4.338, 15.822], [3.46, 7.272, 15.185], [2.766, 3.448, 16.144], [9.32, 5.715, 14.159], [1.977, 3.419, 14.775], [4.027, 8.645, 17.394], [10.156, 9.744, 14.739], [1.478, 8.446, 14.127]]}, "notes_on_the_results": {"known_limit": "Where our DFT code holds a lanthanide's 4f shell in the core, it uses pslibrary's PAW files with an added f projector. That projector was set by agreement with VASP, so a repeat in VASP isn't wholly independent. "}, "run_times": ["melt and quench of 2 cells with the learned potential PET-MAD, 64 runs (166 atoms): 2,978 to 6,451 s each on 4 vCPUs (AMD EPYC, Intel Xeon).", "r²SCAN relaxation in our DFT code, 128 runs (166 atoms): 169 to 1,270 s each on 16 vCPUs (AMD EPYC, Intel Xeon).", "HSE06 single point in our DFT code, 3 runs (166 atoms): 434 to 578 s each on 16 vCPUs (AMD EPYC)."]}